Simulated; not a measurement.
{"formula": "Ti4O3N", "space_group": "Pm-3m", "property": "barrier to an atom's migration", "of": {"atom": "O", "mechanism": "interstitial", "path": "the easiest"}, "method": {"name": "a search for hops in the learned potential PET-OMat, which gave no path to be calculated in r²SCAN", "program": "UPET 0.3.1 and ASE 3.30", "known_error": "For self-interstitials in our tests, plain r²SCAN was within 0.06 eV of the measured barrier in four pure metals, and 0.8 eV above it in platinum."}, "notes": ["Within one search, any second potential only recalculates the energies, with no atom moved, and its figures aren't given here.", "The remaining notes are on the crystal's structure and ground state.", "Without a U, r²SCAN can turn an insulating oxide or halide with moments into a metal.", "r²SCAN can give a metal moments that are too large, or that the real one lacks, and can choose the wrong order."], "caution": "Some of these results are doubtful; see the notes after them.", "structure": {"cell": {"a": 4.262}, "sites": [["Ti", "1a", 0, 0, 0], ["Ti", "3c", 0, 0.5, 0.5], ["O", "3d", 0.5, 0, 0], ["N", "1b", 0.5, 0.5, 0.5]], "relaxed_in": "r²SCAN", "starting_structure": "an ordered model of a disordered alloy, made by putting other elements into a structure from the Materials Project or the Crystallography Open Database and relaxing it with the learned potential PET-OMat"}, "values": {"barrier_eV": null}, "ground_state": {"method": "r²SCAN", "program": "dft", "energy_above_hull_meV_per_atom": 207, "magnetic_order": "ferrimagnetic"}, "notes_on_the_results": {"notes": ["No barrier is given, since the perfect crystal is unstable in the learned potential PET-OMat: relaxed from small random shifts, its atoms end up to 0.2 Å from their sites, and its energy falls by 42 meV per atom, which is too far for the search to follow hops between those sites. That rests on structures that the potential relaxed and DFT didn't."]}, "run_times": {"this_property": ["The learned potential PET-OMat, relaxations and nudged elastic bands for an interstitial's hops, unfinished (65 atoms): 22 s on 16 vCPUs (Intel Xeon)."]}}